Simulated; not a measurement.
{"formula": "BeRe2O8", "space_group": "P-3m1", "property": "refractive index and optical absorption", "method": {"name": "r²SCAN+rVV10 by independent particles, moved to HSE06's gap, without excitons, local fields, phonons or spin–orbit coupling", "program": "dft", "known_error": "In our tests on 54 crystals with direct gaps over 1.2 eV, it missed the refractive index measured below the gap by 3% on average, while Abbe numbers were about a quarter too high, and absorption near the edge was often only half the measured."}, "notes": ["Local fields would lower the index and the absorption most for light polarised perpendicular to its layers. In our tests on four layered semiconductors, that index less the one within the layers was 0.2 to 0.6 too high, so a large birefringence may be half the real one, and a small one many times too small or of the wrong sign. If p, d or f levels of Re form a band edge, spin–orbit coupling mixes them, which can brighten a weak or forbidden transition, though not one that parity forbids.", "The onsets share the error of HSE06's gap. In our tests on 35 oxides of early transition metals to which it gave over 4 eV, HSE06's gap was always wider than the measured one, mostly an edge of absorption, by 1.0 eV on average.", "The remaining notes are on the crystal's structure and ground state.", "The gap in r²SCAN+rVV10 is typically 20 to 30% too narrow, by our tests."], "values": {"refractive_index_at_long_wavelengths": 2.01, "electronic_permittivity": 4.05, "refractive_index_at_589_nm": 2.07, "refractive_index_at_589_nm_by_polarisation": {"across c": 2.06, "along c": 2.08}, "birefringence_at_long_wavelengths": 0.025, "birefringence_at_589_nm": 0.026, "abbe_number": 27, "onset_of_direct_absorption_at_1_per_μm_eV": 5.3, "onset_above_band_gap_eV": 0.13, "onset_of_direct_absorption_at_10_per_μm_eV": 5.37, "direct_absorption_at_589_nm_per_μm": 0, "efficiency_of_an_ideal_solar_cell_0.5_μm_thick_by_direct_absorption_percent": 0.0}, "structure": {"cell": {"a": 5.363, "c": 5.99}, "sites": [["Be", "1a", 0, 0, 0], ["Re", "2d", "1/3", "2/3", 0.2736], ["O", "2d", "1/3", "2/3", 0.5601], ["O", "6i", 0.1583, 0.8417, 0.1767]], "relaxed_in": "r²SCAN+rVV10", "starting_structure": "a calculated one, made by putting other elements into a structure from the Materials Project or the Crystallography Open Database and relaxing it with the learned potential PET-OMat"}, "ground_state": {"method": "r²SCAN+rVV10", "program": "dft", "energy_above_hull_meV_per_atom": 35, "magnetic_order": "none"}, "notes_on_the_results": {"notes": ["Every transition is moved up by 1.05 eV, which makes the least direct gap 5.23 eV, as in HSE06. The band gap in HSE06 is 5.17 eV, and without phonons nothing is absorbed between the two.", "The transition across r²SCAN+rVV10's least direct gap, at A, is forbidden or nearly so: its Kane energy 2|p|²/m is under 0.01 eV. The first transition at that point whose mean Kane energy is 1 eV or more lies 0.57 eV higher.", "The polarisations' onsets lie close together: their spread, from where one reaches 1 per μm to where all do, is 0.05 eV.", "Up to 12 eV, the mean ε₂, smoothed by 0.1 eV, has peaks of 8.7 at 5.8 eV, 6.2 at 8.4 eV, 3.9 at 9.4 eV and 3.6 at 10.4 eV."]}, "run_times": {"this_property": ["HSE06 single point with band energies (11 atoms, 48 k-points, bands at 1 k-point): 9 s on 16 vCPUs (Intel Xeon).", "r²SCAN+rVV10 single point with independent-particle optics (11 atoms, 135 k-points, 83 bands, k·p interpolation between the k-points): 47 s on 4 vCPUs (Intel Xeon).", "r²SCAN+rVV10 single point with independent-particle optics (11 atoms, 135 k-points, 1 k-point for the optics, 30 empty bands): 6 s on 4 vCPUs (AMD EPYC).", "Together these used 5.9 vCPU-minutes."]}}